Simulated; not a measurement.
{"formula": "Ca3Pd7Ge4", "space_group": "C2/m", "property": "relaxed structure and formation energy", "method": {"name": "r²SCAN", "program": "dft", "known_error": "On alloys and other crystals with few anions or none in our tests, it missed measured formation enthalpies by 0.05 eV per atom and volumes by 1.5% on average. Its competing phases and elements may have used any of our builds. Put on one zero, their energies agreed within 0.13 meV per atom in nine of ten, but about one magnetic run in fifty ended in another state."}, "notes": ["A learned potential took the relaxation's first steps, and DFT finished it. No distortion of lower symmetry was looked for, except any that an order of spins or orbitals brings, so the crystal may be unstable against one.", "The hull is built from a list of measured and predicted phases of these elements, in the same method. Most of those were relaxed by a learned potential and then loosely by DFT, which in a few left the potential's cell as it was.", "In our tests the cohesive energies of 22 transition metals missed by 0.4 eV per atom on average, and a compound carries its elements' errors in proportion.", "The states at the Fermi level are averaged over about 0.1 eV.", "A label such as Ca1 counts that element's sites, in the structure's order.", "The formation energy is relative to fcc Ca, fcc Pd (ferromagnetic in r²SCAN, unlike the real metal; the moments lower that metal by about 10 meV per Pd atom) and diamond Ge.", "Our list of phases has no other structure of this formula, so none was compared."], "structure": {"cell": {"a": 15.736, "b": 4.103, "c": 9.519, "beta": 125.29}, "sites": [["Ca", "2a", 0, 0, 0], ["Ca", "4i", 0.3302, 0, 0.3354], ["Pd", "2c", 0, 0, 0.5], ["Pd", "4i", 0.1683, 0, 0.4228], ["Pd", "4i", 0.3054, 0, 0.9628], ["Pd", "4i", 0.4924, 0, 0.7228], ["Ge", "4i", 0.1116, 0, 0.8309], ["Ge", "4i", 0.3348, 0, 0.728]], "relaxed_in": "r²SCAN", "before_relaxation": {"source": "a calculated one from the Alexandria database", "space_group": "C2/m", "cell": {"a": 15.842, "b": 4.142, "c": 9.589, "beta": 125.26}, "sites": [["Ca", "2a", 0, 0, 0], ["Ca", "4i", 0.3297, 0, 0.3348], ["Pd", "2c", 0, 0, 0.5], ["Pd", "4i", 0.1674, 0, 0.4229], ["Pd", "4i", 0.3053, 0, 0.9622], ["Pd", "4i", 0.4928, 0, 0.7222], ["Ge", "4i", 0.1112, 0, 0.8305], ["Ge", "4i", 0.3352, 0, 0.7287]]}}, "values": {"formation_energy_eV_per_atom": -0.739, "energy_above_hull_meV_per_atom": 21, "cohesive_energy_eV_per_atom": 4.34, "band_gap_eV": 0.0, "states_at_fermi_level_per_eV_per_atom": 0.46, "unenhanced_sommerfeld_coefficient_mJ_per_K2_per_mol_of_atoms": 1.09, "density_g_per_cm3": 7.65, "volume_Å3_per_atom": 17.92, "magnetic_order": "none", "dimensions_of_bonding": 3, "is_polar": false, "nearest_neighbours_Å": {"Pd–Ge": 2.49, "Ca–Ge": 2.99, "Ca–Pd": 2.99}, "neighbours": {"Ca1": "6 Ge (2 at 2.99 and 4 at 3.15 Å) and 10 Pd (4 at 3.29, 2 at 3.30 and 4 at 3.53 Å)", "Ca2": "10 Pd at 2.99 to 3.34 Å and 4 Ge (2 at 3.04 and 2 at 3.08 Å) [1 more Ge at 3.70 Å]", "Pd1": "2 Ge at 2.57 Å (180° apart), 4 Ca at 2.99 Å and 6 Pd (4 at 3.00 and 2 at 3.13 Å)", "Pd2": "3 Ge (2 at 2.49 and 1 at 2.55 Å), 5 Pd (2 at 2.91, 2 at 2.94 and 1 at 3.13 Å) and 4 Ca (2 at 3.07, 1 at 3.10 and 1 at 3.30 Å)", "Pd3": "4 Ge (1 at 2.53, 1 at 2.54 and 2 at 2.61 Å), 3 Pd (1 at 2.84 and 2 at 3.03 Å) and 5 Ca (2 at 3.13, 1 at 3.34 and 2 at 3.53 Å)", "Pd4": "3 Ge (1 at 2.51 and 2 at 2.56 Å), 5 Pd (1 at 2.84, 2 at 2.91 and 2 at 3.00 Å) and 4 Ca (1 at 3.04, 1 at 3.14 and 2 at 3.29 Å)", "Ge1": "6 Pd at 2.54 to 2.61 Å and 3 Ca (1 at 2.99 and 2 at 3.04 Å)", "Ge2": "5 Pd at 2.49 to 2.55 Å and 4 Ca (2 at 3.08 and 2 at 3.15 Å) [1 more Ca at 3.70 Å]"}, "lowest_mixture_of_other_formulas": [{"formula": "CaPd2Ge", "space_group": "Pnma", "share_of_atoms": 0.597, "formation_energy_eV_per_atom": -0.793, "structure_is_from": "Alexandria"}, {"formula": "CaPd5Ge3", "space_group": "Pnma", "share_of_atoms": 0.292, "formation_energy_eV_per_atom": -0.67, "structure_is_from": "OQMD"}, {"formula": "Ca5Pd6Ge6", "space_group": "Im-3m", "share_of_atoms": 0.11, "formation_energy_eV_per_atom": -0.825, "structure_is_from": "the Materials Project"}], "energy_above_that_mixture_meV_per_atom": 21}, "notes_on_the_results": {"notes": ["The relaxed crystal is itself among the listed phases, one from Alexandria.", "No lower state came from starting with parallel spins."]}, "run_times": {"relaxation_and_ground_state": ["The learned potential PET-MAD, first guess at the structure, which DFT may not use (14 atoms): 12 s on 4 vCPUs (AMD EPYC).", "r²SCAN single point, 2 runs (14 atoms): 14 s (135 k-points, light settings) and 20 s (40 k-points, spin-polarised) on 4 vCPUs (AMD EPYC).", "r²SCAN single point, 3 runs (14 atoms): from 12 s (135 k-points, spin-polarised, light settings) to 15 s (400 k-points) on 16 vCPUs (AMD EPYC), summing to 39 s.", "r²SCAN relaxation (14 atoms, 160 k-points, 5 steps): 15 s on 16 vCPUs (AMD EPYC).", "r²SCAN single point with band energies (14 atoms, 200 k-points, bands at 258 k-points): 28 s on 16 vCPUs (AMD EPYC).", "Together these used 25 vCPU-minutes."]}}